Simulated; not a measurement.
{"material": "amorphous Zr₀.₇Al₀.₃O₁.₈₅ on GaN", "family": "amorphous insulators on GaN and silicon carbide", "design": {"channel": "GaN", "host": "Zr", "guest": "Al", "share": 0.3, "nitrogen": 0}, "what": "one periodic stack of amorphous Zr₀.₇Al₀.₃O₁.₈₅ and GaN(0001), with two interfaces", "formula": "Al12Ga120Zr28H18N120O83", "method": "Quenched from the melt with the learned potential PET-MAD, and partly relaxed in r²SCAN with the channel's inner planes held. The barriers use this stack's line-up, HSE06 edges for the channel, and dielectric-dependent PBE0 edges for the vibrating glass. The channel is two mirrored halves, whose backs are capped with hydrogen and face each other across a gap.", "check_against_measurements": {"summary": "Barriers for holes were compared with 18 photoemission values from three groups, mostly of simple oxides on GaN. A change of insulator within one group's values was 0.63 eV off, against 1.03 eV for predicting no change, but among the metal oxides alone it was hardly better than predicting no change. Barriers for electrons failed the same check (1.6 eV off, no better than no change), and oxynitrides, the interface's own dipole and the other properties are unchecked.", "properties": {"barrier for holes": {"bar": "missed, with an error in a change of 0.63 eV, where 0.5 was allowed and predicting no change gives 1.03", "least_change_taken_as_resolved": "0.65 eV"}}, "failed": {"barrier for electrons": "an error in a change of 1.63 eV, against a bar of 0.50 and 1.60 for predicting no change"}}, "caveats": ["The hybrid's gaps of these glasses can miss those of real films by about 2 eV either way. Silica's is 9.9 eV against a measured 8.9 (Afanas'ev and Stesmans, 2000), and MgO's barriers on GaN are 2.3 eV for holes and 0.1 for electrons, against a measured 1.2 and 2.8 (Supardan and colleagues, 2019)."], "caution": "Some of these results are doubtful; see the notes after them.", "against_photoemission": "This very pair wasn't compared. In the check's ZrO₂ on GaN, the insulator's conduction edge over the channel's valence edge is 0.32 eV below one group's measured value, and the barrier for holes is 0.75 eV above one group's measured value. This design may miss by another amount.", "quench_ps": 13.8, "barriers_ev": {"electrons": 1.645, "holes": 1.231}, "r2scan_gap_at_one_k_point_ev": 2.392, "largest_force_left_ev_angstrom": 0.107, "structure_from_learned_potential": {"lattice_angstrom": [[9.567, 5.524, 0.0], [-9.567, 5.524, 0.0], [0.0, 0.0, 46.076]], "sites_fractional": [["Ga", 0.0009, 0.5026, 0.607], ["Ga", 0.1666, 0.8375, 0.6071], ["Ga", 0.0015, 0.0035, 0.6076], ["Ga", 0.1665, 0.3347, 0.6063], ["Ga", 0.3328, 0.6695, 0.6097], ["Ga", 0.3329, 0.1679, 0.6073], ["Ga", 0.4973, 0.503, 0.6092], ["Ga", 0.6697, 0.8389, 0.6092], ["Ga", 0.499, 0.002, 0.6092], ["Ga", 0.6668, 0.336, 0.6085], ["Ga", 0.8383, 0.6728, 0.6133], ["Ga", 0.8316, 0.1652, 0.6088], ["N", 0.1684, 0.6702, 0.5945], ["N", 0.3345, 0.0025, 0.5942], ["N", 0.1681, 0.169, 0.5936], ["N", 0.3334, 0.5041, 0.5943], ["N", 0.5012, 0.8365, 0.5956], ["N", 0.5002, 0.3378, 0.5954], ["N", 0.6695, 0.6688, 0.5973], ["N", 0.8323, 0.0016, 0.5941], ["N", 0.6662, 0.1679, 0.595], ["N", 0.8336, 0.5054, 0.5961], ["N", 0.998, 0.8339, 0.5949], ["N", 0.9968, 0.3331, 0.5947], ["Ga", 0.1678, 0.6674, 0.5524], ["Ga", 0.3339, 0.0002, 0.5522], ["Ga", 0.1666, 0.1665, 0.5519], ["Ga", 0.3339, 0.5011, 0.5524], ["Ga", 0.5003, 0.8338, 0.5531], ["Ga", 0.5001, 0.3342, 0.5527], ["Ga", 0.668, 0.6671, 0.5537], ["Ga", 0.8328, 0.0001, 0.5523], ["Ga", 0.6666, 0.1665, 0.5528], ["Ga", 0.8331, 0.5015, 0.5532], ["Ga", 0.9988, 0.8326, 0.5528], ["Ga", 0.999, 0.3327, 0.5523], ["N", 0.0, 0.5, 0.5387], ["N", 0.1667, 0.8333, 0.5387], ["N", 0.0, 0.0, 0.5387], ["N", 0.1667, 0.3333, 0.5387], ["N", 0.3333, 0.6667, 0.5387], ["N", 0.3333, 0.1667, 0.5387], ["N", 0.5, 0.5, 0.5387], ["N", 0.6667, 0.8333, 0.5387], ["N", 0.5, 0.0, 0.5387], ["N", 0.6667, 0.3333, 0.5387], ["N", 0.8333, 0.6667, 0.5387], ["N", 0.8333, 0.1667, 0.5387], ["Ga", 0.0, 0.5, 0.4962], ["Ga", 0.1667, 0.8333, 0.4962], ["Ga", 0.0, 0.0, 0.4962], ["Ga", 0.1667, 0.3333, 0.4962], ["Ga", 0.3333, 0.6667, 0.4962], ["Ga", 0.3333, 0.1667, 0.4962], ["Ga", 0.5, 0.5, 0.4962], ["Ga", 0.6667, 0.8333, 0.4962], ["Ga", 0.5, 0.0, 0.4962], ["Ga", 0.6667, 0.3333, 0.4962], ["Ga", 0.8333, 0.6667, 0.4962], ["Ga", 0.8333, 0.1667, 0.4962], ["N", 0.1667, 0.6667, 0.4823], ["N", 0.3333, 1.0, 0.4823], ["N", 0.1667, 0.1667, 0.4823], ["N", 0.3333, 0.5, 0.4823], ["N", 0.5, 0.8333, 0.4823], ["N", 0.5, 0.3333, 0.4823], ["N", 0.6667, 0.6667, 0.4823], ["N", 0.8333, 1.0, 0.4823], ["N", 0.6667, 0.1667, 0.4823], ["N", 0.8333, 0.5, 0.4823], ["N", 0.0, 0.8333, 0.4823], ["N", 1.0, 0.3333, 0.4823], ["Ga", 0.1667, 0.6667, 0.4398], ["Ga", 0.3333, 1.0, 0.4398], ["Ga", 0.1667, 0.1667, 0.4398], ["Ga", 0.3333, 0.5, 0.4398], ["Ga", 0.5, 0.8333, 0.4398], ["Ga", 0.5, 0.3333, 0.4398], ["Ga", 0.6667, 0.6667, 0.4398], ["Ga", 0.8333, 1.0, 0.4398], ["Ga", 0.6667, 0.1667, 0.4398], ["Ga", 0.8333, 0.5, 0.4398], ["Ga", 0.0, 0.8333, 0.4398], ["Ga", 1.0, 0.3333, 0.4398], ["N", 0.0, 0.5, 0.426], ["N", 0.1667, 0.8333, 0.426], ["N", 0.0, 0.0, 0.426], ["N", 0.1667, 0.3333, 0.426], ["N", 0.3333, 0.6667, 0.426], ["N", 0.3333, 0.1667, 0.426], ["N", 0.5, 0.5, 0.426], ["N", 0.6667, 0.8333, 0.426], ["N", 0.5, 0.0, 0.426], ["N", 0.6667, 0.3333, 0.426], ["N", 0.8333, 0.6667, 0.426], ["N", 0.8333, 0.1667, 0.426], ["Ga", 0.0, 0.5, 0.3835], ["Ga", 0.1667, 0.8333, 0.3835], ["Ga", 0.0, 0.0, 0.3835], ["Ga", 0.1667, 0.3333, 0.3835], ["Ga", 0.3333, 0.6667, 0.3835], ["Ga", 0.3333, 0.1667, 0.3835], ["Ga", 0.5, 0.5, 0.3835], ["Ga", 0.6667, 0.8333, 0.3835], ["Ga", 0.5, 0.0, 0.3835], ["Ga", 0.6667, 0.3333, 0.3835], ["Ga", 0.8333, 0.6667, 0.3835], ["Ga", 0.8333, 0.1667, 0.3835], ["N", 0.1667, 0.6667, 0.3696], ["N", 0.3333, 1.0, 0.3696], ["N", 0.1667, 0.1667, 0.3696], ["N", 0.3333, 0.5, 0.3696], ["N", 0.5, 0.8333, 0.3696], ["N", 0.5, 0.3333, 0.3696], ["N", 0.6667, 0.6667, 0.3696], ["N", 0.8333, 1.0, 0.3696], ["N", 0.6667, 0.1667, 0.3696], ["N", 0.8333, 0.5, 0.3696], ["N", 0.0, 0.8333, 0.3696], ["N", 1.0, 0.3333, 0.3696], ["H", 0.3333, 1.0, 0.3474], ["H", 0.1667, 0.1667, 0.3474], ["H", 0.3333, 0.5, 0.3474], ["H", 0.5, 0.8333, 0.3474], ["H", 0.6667, 0.6667, 0.3474], ["H", 0.6667, 0.1667, 0.3474], ["H", 0.8333, 0.5, 0.3474], ["H", 0.0, 0.8333, 0.3474], ["H", 1.0, 0.3333, 0.3474], ["Ga", 0.9996, 0.5005, 0.998], ["Ga", 0.1667, 0.8328, 0.9986], ["Ga", 0.0025, 0.0025, 0.0005], ["Ga", 0.1743, 0.3356, 0.9976], ["Ga", 0.3339, 0.669, 0.0016], ["Ga", 0.3399, 0.1695, 0.9985], ["Ga", 0.5054, 0.5024, 0.0026], ["Ga", 0.6671, 0.8336, 0.0011], ["Ga", 0.4977, 0.9916, 0.9958], ["Ga", 0.6682, 0.3331, 0.001], ["Ga", 0.8356, 0.6683, 0.0028], ["Ga", 0.8354, 0.1682, 0.002], ["N", 0.1645, 0.6649, 0.0139], ["N", 0.3353, 0.0003, 0.012], ["N", 0.1719, 0.1693, 0.013], ["N", 0.3355, 0.4999, 0.0143], ["N", 0.5022, 0.8331, 0.0146], ["N", 0.5024, 0.3339, 0.0144], ["N", 0.6697, 0.6691, 0.0154], ["N", 0.8351, 0.0008, 0.0144], ["N", 0.6633, 0.1622, 0.0131], ["N", 0.8346, 0.4992, 0.0146], ["N", 0.0021, 0.8371, 0.0144], ["N", 0.0071, 0.3372, 0.0124], ["Ga", 0.1658, 0.6663, 0.056], ["Ga", 0.3341, 0.9999, 0.0549], ["Ga", 0.168, 0.1677, 0.0557], ["Ga", 0.3329, 0.4997, 0.0563], ["Ga", 0.5004, 0.8341, 0.0564], ["Ga", 0.5, 0.3327, 0.0566], ["Ga", 0.6671, 0.6673, 0.0572], ["Ga", 0.8338, 0.9998, 0.0566], ["Ga", 0.6649, 0.1648, 0.0557], ["Ga", 0.8339, 0.4995, 0.0566], ["Ga", 0.0012, 0.8345, 0.0564], ["Ga", 0.0022, 0.335, 0.0556], ["N", 0.0, 0.5, 0.0703], ["N", 0.1667, 0.8333, 0.0703], ["N", 0.0, 0.0, 0.0703], ["N", 0.1667, 0.3333, 0.0703], ["N", 0.3333, 0.6667, 0.0703], ["N", 0.3333, 0.1667, 0.0703], ["N", 0.5, 0.5, 0.0703], ["N", 0.6667, 0.8333, 0.0703], ["N", 0.5, 0.0, 0.0703], ["N", 0.6667, 0.3333, 0.0703], ["N", 0.8333, 0.6667, 0.0703], ["N", 0.8333, 0.1667, 0.0703], ["Ga", 0.0, 0.5, 0.1127], ["Ga", 0.1667, 0.8333, 0.1127], ["Ga", 0.0, 0.0, 0.1127], ["Ga", 0.1667, 0.3333, 0.1127], ["Ga", 0.3333, 0.6667, 0.1127], ["Ga", 0.3333, 0.1667, 0.1127], ["Ga", 0.5, 0.5, 0.1127], ["Ga", 0.6667, 0.8333, 0.1127], ["Ga", 0.5, 0.0, 0.1127], ["Ga", 0.6667, 0.3333, 0.1127], ["Ga", 0.8333, 0.6667, 0.1127], ["Ga", 0.8333, 0.1667, 0.1127], ["N", 0.1667, 0.6667, 0.1266], ["N", 0.3333, 1.0, 0.1266], ["N", 0.1667, 0.1667, 0.1266], ["N", 0.3333, 0.5, 0.1266], ["N", 0.5, 0.8333, 0.1266], ["N", 0.5, 0.3333, 0.1266], ["N", 0.6667, 0.6667, 0.1266], ["N", 0.8333, 1.0, 0.1266], ["N", 0.6667, 0.1667, 0.1266], ["N", 0.8333, 0.5, 0.1266], ["N", 0.0, 0.8333, 0.1266], ["N", 1.0, 0.3333, 0.1266], ["Ga", 0.1667, 0.6667, 0.1691], ["Ga", 0.3333, 1.0, 0.1691], ["Ga", 0.1667, 0.1667, 0.1691], ["Ga", 0.3333, 0.5, 0.1691], ["Ga", 0.5, 0.8333, 0.1691], ["Ga", 0.5, 0.3333, 0.1691], ["Ga", 0.6667, 0.6667, 0.1691], ["Ga", 0.8333, 1.0, 0.1691], ["Ga", 0.6667, 0.1667, 0.1691], ["Ga", 0.8333, 0.5, 0.1691], ["Ga", 0.0, 0.8333, 0.1691], ["Ga", 1.0, 0.3333, 0.1691], ["N", 0.0, 0.5, 0.183], ["N", 0.1667, 0.8333, 0.183], ["N", 0.0, 0.0, 0.183], ["N", 0.1667, 0.3333, 0.183], ["N", 0.3333, 0.6667, 0.183], ["N", 0.3333, 0.1667, 0.183], ["N", 0.5, 0.5, 0.183], ["N", 0.6667, 0.8333, 0.183], ["N", 0.5, 0.0, 0.183], ["N", 0.6667, 0.3333, 0.183], ["N", 0.8333, 0.6667, 0.183], ["N", 0.8333, 0.1667, 0.183], ["Ga", 0.0, 0.5, 0.2255], ["Ga", 0.1667, 0.8333, 0.2255], ["Ga", 0.0, 0.0, 0.2255], ["Ga", 0.1667, 0.3333, 0.2255], ["Ga", 0.3333, 0.6667, 0.2255], ["Ga", 0.3333, 0.1667, 0.2255], ["Ga", 0.5, 0.5, 0.2255], ["Ga", 0.6667, 0.8333, 0.2255], ["Ga", 0.5, 0.0, 0.2255], ["Ga", 0.6667, 0.3333, 0.2255], ["Ga", 0.8333, 0.6667, 0.2255], ["Ga", 0.8333, 0.1667, 0.2255], ["N", 0.1667, 0.6667, 0.2394], ["N", 0.3333, 1.0, 0.2394], ["N", 0.1667, 0.1667, 0.2394], ["N", 0.3333, 0.5, 0.2394], ["N", 0.5, 0.8333, 0.2394], ["N", 0.5, 0.3333, 0.2394], ["N", 0.6667, 0.6667, 0.2394], ["N", 0.8333, 1.0, 0.2394], ["N", 0.6667, 0.1667, 0.2394], ["N", 0.8333, 0.5, 0.2394], ["N", 0.0, 0.8333, 0.2394], ["N", 1.0, 0.3333, 0.2394], ["H", 0.3333, 1.0, 0.2615], ["H", 0.1667, 0.1667, 0.2615], ["H", 0.3333, 0.5, 0.2615], ["H", 0.5, 0.8333, 0.2615], ["H", 0.6667, 0.6667, 0.2615], ["H", 0.6667, 0.1667, 0.2615], ["H", 0.8333, 0.5, 0.2615], ["H", 0.0, 0.8333, 0.2615], ["H", 1.0, 0.3333, 0.2615], ["Al", 0.698, 0.6803, 0.9441], ["Al", 0.0828, 0.9884, 0.7238], ["O", 0.2655, 0.3986, 0.8054], ["O", 0.8508, 0.3352, 0.6913], ["O", 0.9786, 0.0026, 0.8629], ["O", 0.5068, 0.3529, 0.8101], ["O", 0.655, 0.681, 0.7], ["O", 0.1999, 0.4837, 0.7565], ["O", 0.4964, 0.0748, 0.849], ["O", 0.1257, 0.3209, 0.8537], ["Zr", 0.8754, 0.0318, 0.8319], ["Zr", 0.8366, 0.0112, 0.9354], ["O", 0.3568, 0.1972, 0.9579], ["O", 0.4279, 0.9741, 0.8996], ["O", 0.5704, 0.8425, 0.8907], ["O", 0.9411, 0.2141, 0.8048], ["O", 0.6583, 0.9311, 0.8338], ["O", 0.3324, 0.6489, 0.9623], ["O", 0.662, 0.3194, 0.648], ["Zr", 0.0548, 0.3773, 0.6753], ["O", 0.1666, 0.3355, 0.646], ["Al", 0.9921, 0.2598, 0.8825], ["O", 0.6363, 0.5483, 0.9145], ["O", 0.6754, 0.243, 0.8002], ["O", 0.9298, 0.939, 0.8027], ["O", 0.3429, 0.3501, 0.7507], ["Zr", 0.0516, 0.6735, 0.6735], ["O", 0.819, 0.6282, 0.8055], ["O", 0.1053, 0.5266, 0.807], ["Zr", 0.4006, 0.7947, 0.9251], ["Zr", 0.8024, 0.2974, 0.9337], ["O", 0.8919, 0.6093, 0.7051], ["O", 0.6789, 0.2261, 0.7422], ["O", 0.4956, 0.1266, 0.7004], ["O", 0.3573, 0.2381, 0.9015], ["O", 0.1306, 0.7999, 0.9607], ["Al", 0.9801, 0.6641, 0.9467], ["O", 0.4355, 0.6151, 0.9162], ["O", 0.9931, 0.1914, 0.6966], ["Zr", 0.1683, 0.713, 0.8343], ["O", 0.4113, 0.936, 0.7944], ["O", 0.9377, 0.2982, 0.7463], ["O", 0.4907, 0.0179, 0.6497], ["O", 0.1404, 0.9853, 0.9081], ["Zr", 0.5033, 0.8243, 0.8041], ["O", 0.79, 0.7696, 0.7521], ["O", 0.8303, 0.6645, 0.9623], ["Zr", 0.4585, 0.2549, 0.7345], ["O", 0.6724, 0.8418, 0.6502], ["O", 0.0182, 0.1653, 0.9113], ["O", 0.3127, 0.1484, 0.8406], ["Zr", 0.7744, 0.1664, 0.7712], ["O", 0.8388, 0.1708, 0.9621], ["O", 0.9429, 0.8889, 0.6987], ["O", 0.4714, 0.5105, 0.8587], ["O", 0.1684, 0.846, 0.6473], ["Zr", 0.3243, 0.0076, 0.6751], ["Al", 0.3499, 0.4878, 0.7718], ["Al", 0.2695, 0.7016, 0.7177], ["O", 0.0104, 0.0363, 0.9602], ["O", 0.958, 0.6571, 0.9088], ["Al", 0.1118, 0.5715, 0.7704], ["O", 0.8355, 0.1565, 0.8626], ["O", 0.7376, 0.0996, 0.9139], ["O", 0.3618, 0.0953, 0.7677], ["Zr", 0.8618, 0.0097, 0.6759], ["O", 0.3231, 0.1619, 0.6477], ["O", 0.9363, 0.53, 0.764], ["Zr", 0.3085, 0.037, 0.8799], ["O", 0.4706, 0.5035, 0.6502], ["O", 0.2175, 0.6792, 0.9077], ["O", 0.4842, 0.3636, 0.699], ["O", 0.2234, 0.3525, 0.9568], ["O", 0.2356, 0.8213, 0.6979], ["O", 0.6626, 0.3272, 0.9606], ["Zr", 0.6648, 0.1848, 0.6727], ["Al", 0.2526, 0.8972, 0.7697], ["O", 0.243, 0.1053, 0.7044], ["Zr", 0.1811, 0.1531, 0.9325], ["Al", 0.0935, 0.3685, 0.8179], ["Zr", 0.6416, 0.8004, 0.7371], ["O", 0.0512, 0.096, 0.7466], ["O", 0.7096, 0.9533, 0.7082], ["Zr", 0.6231, 0.032, 0.8751], ["O", 0.8181, 0.1519, 0.6499], ["O", 0.7739, 0.7278, 0.8618], ["Al", 0.3646, 0.5217, 0.9481], ["O", 0.9849, 0.0115, 0.6459], ["O", 0.4347, 0.717, 0.712], ["Zr", 0.8341, 0.4203, 0.7287], ["O", 0.4767, 0.9368, 0.9582], ["O", 0.6491, 0.4306, 0.7503], ["O", 0.6921, 0.8291, 0.961], ["O", 0.3487, 0.6777, 0.6494], ["Zr", 0.4581, 0.1379, 0.8109], ["O", 0.6675, 0.9553, 0.7704], ["O", 0.9554, 0.4943, 0.9579], ["Zr", 0.1165, 0.2846, 0.7353], ["Zr", 0.331, 0.3218, 0.6729], ["Zr", 0.9383, 0.7969, 0.7806], ["Zr", 0.5983, 0.6682, 0.8845], ["Zr", 0.5352, 0.3413, 0.9287], ["O", 0.1139, 0.5562, 0.7018], ["Zr", 0.7014, 0.4437, 0.7918], ["O", 0.2421, 0.7366, 0.7542], ["O", 0.1265, 0.7968, 0.7985], ["O", 0.6496, 0.2847, 0.9065], ["Zr", 0.5059, 0.6883, 0.672], ["O", 0.1523, 0.8601, 0.8609], ["O", 0.1039, 0.882, 0.7491], ["Al", 0.0483, 0.5714, 0.8952], ["O", 0.8069, 0.8234, 0.9154], ["O", 0.8681, 0.6809, 0.654], ["O", 0.0239, 0.5144, 0.6472], ["O", 0.3566, 0.7269, 0.8332], ["Al", 0.8197, 0.708, 0.6909], ["O", 0.233, 0.3972, 0.6989], ["O", 0.0303, 0.5674, 0.8581], ["O", 0.5221, 0.5254, 0.962], ["Zr", 0.9547, 0.828, 0.8823], ["O", 0.969, 0.3863, 0.9032], ["O", 0.486, 0.666, 0.7753], ["Zr", 0.3378, 0.3431, 0.8402]]}, "structure_after_r2scan": {"lattice_angstrom": [[9.567, 5.524, 0.0], [-9.567, 5.524, 0.0], [0.0, 0.0, 46.076]], "sites_fractional": [["Ga", 0.9991, 0.5007, 0.6072], ["Ga", 0.1635, 0.8348, 0.6077], ["Ga", 0.9995, 0.0019, 0.6078], ["Ga", 0.1633, 0.3333, 0.6062], ["Ga", 0.3324, 0.6685, 0.6101], ["Ga", 0.3302, 0.1664, 0.6083], ["Ga", 0.4961, 0.5041, 0.6096], ["Ga", 0.6683, 0.8369, 0.6078], ["Ga", 0.4957, 0.9991, 0.6091], ["Ga", 0.6639, 0.3347, 0.6085], ["Ga", 0.835, 0.6699, 0.613], ["Ga", 0.8292, 0.1637, 0.6088], ["N", 0.1669, 0.6686, 0.595], ["N", 0.3312, 0.001, 0.5947], ["N", 0.1663, 0.1676, 0.5939], ["N", 0.3312, 0.5029, 0.5945], ["N", 0.4995, 0.8351, 0.5952], ["N", 0.4969, 0.3366, 0.5957], ["N", 0.6679, 0.6668, 0.5967], ["N", 0.8321, 0.0017, 0.5938], ["N", 0.6635, 0.1662, 0.5951], ["N", 0.8319, 0.5034, 0.596], ["N", 0.9957, 0.8321, 0.5951], ["N", 0.9942, 0.3317, 0.5945], ["Ga", 0.1676, 0.6672, 0.5526], ["Ga", 0.3334, 0.0003, 0.5525], ["Ga", 0.1667, 0.1664, 0.5521], ["Ga", 0.3337, 0.5012, 0.5525], ["Ga", 0.4998, 0.8336, 0.5529], ["Ga", 0.4994, 0.334, 0.553], ["Ga", 0.6676, 0.6664, 0.5535], ["Ga", 0.8332, 0.0005, 0.5522], ["Ga", 0.6663, 0.1663, 0.5528], ["Ga", 0.833, 0.5013, 0.5532], ["Ga", 0.9986, 0.8324, 0.5529], ["Ga", 0.9987, 0.3327, 0.5522], ["N", 0.0, 0.5, 0.5387], ["N", 0.1667, 0.8333, 0.5387], ["N", 0.0, 0.0, 0.5387], ["N", 0.1667, 0.3333, 0.5387], ["N", 0.3333, 0.6667, 0.5387], ["N", 0.3333, 0.1667, 0.5387], ["N", 0.5, 0.5, 0.5387], ["N", 0.6667, 0.8333, 0.5387], ["N", 0.5, 0.0, 0.5387], ["N", 0.6667, 0.3333, 0.5387], ["N", 0.8333, 0.6667, 0.5387], ["N", 0.8333, 0.1667, 0.5387], ["Ga", 0.0, 0.5, 0.4962], ["Ga", 0.1667, 0.8333, 0.4962], ["Ga", 0.0, 0.0, 0.4962], ["Ga", 0.1667, 0.3333, 0.4962], ["Ga", 0.3333, 0.6667, 0.4962], ["Ga", 0.3333, 0.1667, 0.4962], ["Ga", 0.5, 0.5, 0.4962], ["Ga", 0.6667, 0.8333, 0.4962], ["Ga", 0.5, 0.0, 0.4962], ["Ga", 0.6667, 0.3333, 0.4962], ["Ga", 0.8333, 0.6667, 0.4962], ["Ga", 0.8333, 0.1667, 0.4962], ["N", 0.1667, 0.6667, 0.4823], ["N", 0.3333, 1.0, 0.4823], ["N", 0.1667, 0.1667, 0.4823], ["N", 0.3333, 0.5, 0.4823], ["N", 0.5, 0.8333, 0.4823], ["N", 0.5, 0.3333, 0.4823], ["N", 0.6667, 0.6667, 0.4823], ["N", 0.8333, 1.0, 0.4823], ["N", 0.6667, 0.1667, 0.4823], ["N", 0.8333, 0.5, 0.4823], ["N", 0.0, 0.8333, 0.4823], ["N", 1.0, 0.3333, 0.4823], ["Ga", 0.1667, 0.6667, 0.4398], ["Ga", 0.3333, 1.0, 0.4398], ["Ga", 0.1667, 0.1667, 0.4398], ["Ga", 0.3333, 0.5, 0.4398], ["Ga", 0.5, 0.8333, 0.4398], ["Ga", 0.5, 0.3333, 0.4398], ["Ga", 0.6667, 0.6667, 0.4398], ["Ga", 0.8333, 1.0, 0.4398], ["Ga", 0.6667, 0.1667, 0.4398], ["Ga", 0.8333, 0.5, 0.4398], ["Ga", 0.0, 0.8333, 0.4398], ["Ga", 1.0, 0.3333, 0.4398], ["N", 0.0, 0.5, 0.426], ["N", 0.1667, 0.8333, 0.426], ["N", 0.0, 0.0, 0.426], ["N", 0.1667, 0.3333, 0.426], ["N", 0.3333, 0.6667, 0.426], ["N", 0.3333, 0.1667, 0.426], ["N", 0.5, 0.5, 0.426], ["N", 0.6667, 0.8333, 0.426], ["N", 0.5, 0.0, 0.426], ["N", 0.6667, 0.3333, 0.426], ["N", 0.8333, 0.6667, 0.426], ["N", 0.8333, 0.1667, 0.426], ["Ga", 0.0, 0.5, 0.3835], ["Ga", 0.1667, 0.8333, 0.3835], ["Ga", 0.0, 0.0, 0.3835], ["Ga", 0.1667, 0.3333, 0.3835], ["Ga", 0.3333, 0.6667, 0.3835], ["Ga", 0.3333, 0.1667, 0.3835], ["Ga", 0.5, 0.5, 0.3835], ["Ga", 0.6667, 0.8333, 0.3835], ["Ga", 0.5, 0.0, 0.3835], ["Ga", 0.6667, 0.3333, 0.3835], ["Ga", 0.8333, 0.6667, 0.3835], ["Ga", 0.8333, 0.1667, 0.3835], ["N", 0.1667, 0.6667, 0.3696], ["N", 0.3333, 1.0, 0.3696], ["N", 0.1667, 0.1667, 0.3696], ["N", 0.3333, 0.5, 0.3696], ["N", 0.5, 0.8333, 0.3696], ["N", 0.5, 0.3333, 0.3696], ["N", 0.6667, 0.6667, 0.3696], ["N", 0.8333, 1.0, 0.3696], ["N", 0.6667, 0.1667, 0.3696], ["N", 0.8333, 0.5, 0.3696], ["N", 0.0, 0.8333, 0.3696], ["N", 1.0, 0.3333, 0.3696], ["H", 0.3333, 1.0, 0.3474], ["H", 0.1667, 0.1667, 0.3474], ["H", 0.3333, 0.5, 0.3474], ["H", 0.5, 0.8333, 0.3474], ["H", 0.6667, 0.6667, 0.3474], ["H", 0.6667, 0.1667, 0.3474], ["H", 0.8333, 0.5, 0.3474], ["H", 0.0, 0.8333, 0.3474], ["H", 1.0, 0.3333, 0.3474], ["Ga", 0.9995, 0.4985, 0.9984], ["Ga", 0.166, 0.8306, 0.9988], ["Ga", 0.0027, 0.0008, 0.0006], ["Ga", 0.1744, 0.3341, 0.9977], ["Ga", 0.3338, 0.6675, 0.0018], ["Ga", 0.3398, 0.1678, 0.9985], ["Ga", 0.5056, 0.5007, 0.0029], ["Ga", 0.6671, 0.8317, 0.0012], ["Ga", 0.4976, 0.9898, 0.996], ["Ga", 0.6685, 0.3316, 0.001], ["Ga", 0.8353, 0.6665, 0.0029], ["Ga", 0.8355, 0.1663, 0.0022], ["N", 0.1647, 0.6633, 0.014], ["N", 0.3351, 0.9985, 0.012], ["N", 0.1721, 0.168, 0.0129], ["N", 0.3357, 0.4983, 0.0143], ["N", 0.5022, 0.8315, 0.0147], ["N", 0.5026, 0.3321, 0.0143], ["N", 0.6699, 0.6676, 0.0155], ["N", 0.8354, 0.9992, 0.0144], ["N", 0.6637, 0.161, 0.0132], ["N", 0.8347, 0.4978, 0.0147], ["N", 0.0018, 0.8354, 0.0145], ["N", 0.0072, 0.3354, 0.0125], ["Ga", 0.1658, 0.6661, 0.0561], ["Ga", 0.334, 0.9997, 0.055], ["Ga", 0.168, 0.1676, 0.0557], ["Ga", 0.3328, 0.4995, 0.0564], ["Ga", 0.5004, 0.8339, 0.0564], ["Ga", 0.5, 0.3325, 0.0566], ["Ga", 0.6672, 0.6673, 0.0573], ["Ga", 0.8337, 0.9996, 0.0566], ["Ga", 0.6648, 0.1647, 0.0558], ["Ga", 0.8338, 0.4994, 0.0566], ["Ga", 0.001, 0.8343, 0.0565], ["Ga", 0.0023, 0.3349, 0.0557], ["N", 0.0, 0.5, 0.0703], ["N", 0.1667, 0.8333, 0.0703], ["N", 0.0, 0.0, 0.0703], ["N", 0.1667, 0.3333, 0.0703], ["N", 0.3333, 0.6667, 0.0703], ["N", 0.3333, 0.1667, 0.0703], ["N", 0.5, 0.5, 0.0703], ["N", 0.6667, 0.8333, 0.0703], ["N", 0.5, 0.0, 0.0703], ["N", 0.6667, 0.3333, 0.0703], ["N", 0.8333, 0.6667, 0.0703], ["N", 0.8333, 0.1667, 0.0703], ["Ga", 0.0, 0.5, 0.1127], ["Ga", 0.1667, 0.8333, 0.1127], ["Ga", 0.0, 0.0, 0.1127], ["Ga", 0.1667, 0.3333, 0.1127], ["Ga", 0.3333, 0.6667, 0.1127], ["Ga", 0.3333, 0.1667, 0.1127], ["Ga", 0.5, 0.5, 0.1127], ["Ga", 0.6667, 0.8333, 0.1127], ["Ga", 0.5, 0.0, 0.1127], ["Ga", 0.6667, 0.3333, 0.1127], ["Ga", 0.8333, 0.6667, 0.1127], ["Ga", 0.8333, 0.1667, 0.1127], ["N", 0.1667, 0.6667, 0.1266], ["N", 0.3333, 1.0, 0.1266], ["N", 0.1667, 0.1667, 0.1266], ["N", 0.3333, 0.5, 0.1266], ["N", 0.5, 0.8333, 0.1266], ["N", 0.5, 0.3333, 0.1266], ["N", 0.6667, 0.6667, 0.1266], ["N", 0.8333, 1.0, 0.1266], ["N", 0.6667, 0.1667, 0.1266], ["N", 0.8333, 0.5, 0.1266], ["N", 0.0, 0.8333, 0.1266], ["N", 1.0, 0.3333, 0.1266], ["Ga", 0.1667, 0.6667, 0.1691], ["Ga", 0.3333, 1.0, 0.1691], ["Ga", 0.1667, 0.1667, 0.1691], ["Ga", 0.3333, 0.5, 0.1691], ["Ga", 0.5, 0.8333, 0.1691], ["Ga", 0.5, 0.3333, 0.1691], ["Ga", 0.6667, 0.6667, 0.1691], ["Ga", 0.8333, 1.0, 0.1691], ["Ga", 0.6667, 0.1667, 0.1691], ["Ga", 0.8333, 0.5, 0.1691], ["Ga", 0.0, 0.8333, 0.1691], ["Ga", 1.0, 0.3333, 0.1691], ["N", 0.0, 0.5, 0.183], ["N", 0.1667, 0.8333, 0.183], ["N", 0.0, 0.0, 0.183], ["N", 0.1667, 0.3333, 0.183], ["N", 0.3333, 0.6667, 0.183], ["N", 0.3333, 0.1667, 0.183], ["N", 0.5, 0.5, 0.183], ["N", 0.6667, 0.8333, 0.183], ["N", 0.5, 0.0, 0.183], ["N", 0.6667, 0.3333, 0.183], ["N", 0.8333, 0.6667, 0.183], ["N", 0.8333, 0.1667, 0.183], ["Ga", 0.0, 0.5, 0.2255], ["Ga", 0.1667, 0.8333, 0.2255], ["Ga", 0.0, 0.0, 0.2255], ["Ga", 0.1667, 0.3333, 0.2255], ["Ga", 0.3333, 0.6667, 0.2255], ["Ga", 0.3333, 0.1667, 0.2255], ["Ga", 0.5, 0.5, 0.2255], ["Ga", 0.6667, 0.8333, 0.2255], ["Ga", 0.5, 0.0, 0.2255], ["Ga", 0.6667, 0.3333, 0.2255], ["Ga", 0.8333, 0.6667, 0.2255], ["Ga", 0.8333, 0.1667, 0.2255], ["N", 0.1667, 0.6667, 0.2394], ["N", 0.3333, 1.0, 0.2394], ["N", 0.1667, 0.1667, 0.2394], ["N", 0.3333, 0.5, 0.2394], ["N", 0.5, 0.8333, 0.2394], ["N", 0.5, 0.3333, 0.2394], ["N", 0.6667, 0.6667, 0.2394], ["N", 0.8333, 1.0, 0.2394], ["N", 0.6667, 0.1667, 0.2394], ["N", 0.8333, 0.5, 0.2394], ["N", 0.0, 0.8333, 0.2394], ["N", 1.0, 0.3333, 0.2394], ["H", 0.3333, 1.0, 0.2615], ["H", 0.1667, 0.1667, 0.2615], ["H", 0.3333, 0.5, 0.2615], ["H", 0.5, 0.8333, 0.2615], ["H", 0.6667, 0.6667, 0.2615], ["H", 0.6667, 0.1667, 0.2615], ["H", 0.8333, 0.5, 0.2615], ["H", 0.0, 0.8333, 0.2615], ["H", 1.0, 0.3333, 0.2615], ["Al", 0.6947, 0.674, 0.9442], ["Al", 0.0658, 0.9673, 0.7246], ["O", 0.2578, 0.3872, 0.8062], ["O", 0.8361, 0.3245, 0.6918], ["O", 0.9769, 0.9923, 0.8627], ["O", 0.4927, 0.3367, 0.8102], ["O", 0.6381, 0.6589, 0.6997], ["O", 0.1856, 0.4664, 0.7573], ["O", 0.4874, 0.0617, 0.8492], ["O", 0.121, 0.3127, 0.8543], ["Zr", 0.8717, 0.023, 0.8324], ["Zr", 0.8347, 0.0043, 0.9356], ["O", 0.3556, 0.1922, 0.958], ["O", 0.4292, 0.9695, 0.9003], ["O", 0.5714, 0.8379, 0.8896], ["O", 0.9359, 0.2038, 0.8053], ["O", 0.6539, 0.927, 0.8323], ["O", 0.333, 0.6465, 0.9626], ["O", 0.6525, 0.3161, 0.6479], ["Zr", 0.0378, 0.3611, 0.6755], ["O", 0.1577, 0.3329, 0.6458], ["Al", 0.9889, 0.2526, 0.8832], ["O", 0.6355, 0.5411, 0.9146], ["O", 0.6598, 0.2249, 0.8005], ["O", 0.9161, 0.9253, 0.8026], ["O", 0.3239, 0.3297, 0.7513], ["Zr", 0.0413, 0.6632, 0.6741], ["O", 0.7984, 0.6104, 0.8058], ["O", 0.0971, 0.5155, 0.8076], ["Zr", 0.4037, 0.792, 0.9256], ["Zr", 0.802, 0.2913, 0.9341], ["O", 0.8786, 0.5948, 0.7052], ["O", 0.6685, 0.2074, 0.7429], ["O", 0.489, 0.1209, 0.7], ["O", 0.356, 0.2317, 0.9015], ["O", 0.1278, 0.7947, 0.961], ["Al", 0.9776, 0.6579, 0.9472], ["O", 0.4436, 0.6167, 0.9175], ["O", 0.971, 0.1759, 0.6975], ["Zr", 0.1677, 0.7037, 0.8346], ["O", 0.3909, 0.9133, 0.7963], ["O", 0.9252, 0.2854, 0.7472], ["O", 0.4835, 0.0106, 0.6495], ["O", 0.1381, 0.9793, 0.9083], ["Zr", 0.4951, 0.8107, 0.8041], ["O", 0.7735, 0.7533, 0.7526], ["O", 0.8279, 0.6591, 0.9624], ["Zr", 0.4361, 0.2344, 0.7343], ["O", 0.6793, 0.8438, 0.6481], ["O", 0.0169, 0.1587, 0.9115], ["O", 0.3036, 0.1363, 0.8414], ["Zr", 0.7619, 0.1512, 0.772], ["O", 0.8395, 0.1657, 0.9623], ["O", 0.9261, 0.873, 0.6989], ["O", 0.4673, 0.4996, 0.8596], ["O", 0.1604, 0.8381, 0.6479], ["Zr", 0.3131, 0.9985, 0.6758], ["Al", 0.3359, 0.4709, 0.7721], ["Al", 0.2542, 0.6859, 0.7185], ["O", 0.0105, 0.0309, 0.9602], ["O", 0.9591, 0.6507, 0.9092], ["Al", 0.095, 0.5518, 0.7709], ["O", 0.8329, 0.148, 0.8631], ["O", 0.736, 0.0929, 0.9144], ["O", 0.3456, 0.0744, 0.7686], ["Zr", 0.854, 0.9973, 0.675], ["O", 0.3183, 0.1618, 0.649], ["O", 0.919, 0.5124, 0.7652], ["Zr", 0.3067, 0.0285, 0.8803], ["O", 0.4713, 0.5123, 0.6502], ["O", 0.2211, 0.6741, 0.908], ["O", 0.4633, 0.3486, 0.7001], ["O", 0.2241, 0.3499, 0.9569], ["O", 0.2267, 0.8086, 0.6982], ["O", 0.6628, 0.3232, 0.9606], ["Zr", 0.6545, 0.1779, 0.6715], ["Al", 0.2342, 0.8778, 0.7708], ["O", 0.2305, 0.0772, 0.7071], ["Zr", 0.1802, 0.1477, 0.9326], ["Al", 0.0871, 0.3583, 0.8185], ["Zr", 0.6229, 0.7789, 0.7377], ["O", 0.0327, 0.0771, 0.7463], ["O", 0.6718, 0.9107, 0.7022], ["Zr", 0.6202, 0.0262, 0.8752], ["O", 0.8177, 0.1532, 0.6498], ["O", 0.7736, 0.7188, 0.8624], ["Al", 0.366, 0.5193, 0.9487], ["O", 0.9863, 0.0109, 0.6463], ["O", 0.4179, 0.6994, 0.7137], ["Zr", 0.8184, 0.4049, 0.7295], ["O", 0.4801, 0.9364, 0.9583], ["O", 0.6322, 0.4085, 0.7504], ["O", 0.6915, 0.8247, 0.9612], ["O", 0.3556, 0.6852, 0.6495], ["Zr", 0.443, 0.121, 0.8112], ["O", 0.6509, 0.9386, 0.768], ["O", 0.955, 0.4893, 0.9583], ["Zr", 0.1005, 0.2672, 0.7356], ["Zr", 0.3316, 0.334, 0.6709], ["Zr", 0.9214, 0.7786, 0.7815], ["Zr", 0.5973, 0.6606, 0.8843], ["Zr", 0.535, 0.3354, 0.9286], ["O", 0.0998, 0.542, 0.7022], ["Zr", 0.686, 0.4256, 0.7919], ["O", 0.223, 0.7178, 0.755], ["O", 0.1099, 0.7823, 0.8], ["O", 0.6505, 0.2798, 0.9065], ["Zr", 0.5147, 0.7122, 0.6737], ["O", 0.1516, 0.8497, 0.862], ["O", 0.0846, 0.8607, 0.7501], ["Al", 0.0513, 0.5664, 0.8961], ["O", 0.805, 0.8166, 0.9157], ["O", 0.8602, 0.6725, 0.6538], ["O", 0.0167, 0.5071, 0.6476], ["O", 0.3535, 0.7086, 0.8335], ["Al", 0.8041, 0.6904, 0.6905], ["O", 0.2143, 0.3767, 0.699], ["O", 0.0331, 0.5598, 0.8589], ["O", 0.5227, 0.5217, 0.9623], ["Zr", 0.9547, 0.8209, 0.8829], ["O", 0.9688, 0.3806, 0.9038], ["O", 0.4738, 0.6494, 0.775], ["Zr", 0.3315, 0.3323, 0.841]]}, "definitions": "The barrier for holes is the channel's valence edge less the insulator's, and that for electrons is the insulator's conduction edge less the channel's. By our own rule, the glass's valence edge passes over one filled level for every 20 anions, which in oxides usually puts it 0.2 to 0.7 eV under the highest, and with nitrogen can put it further. Its conduction edge passes over up to as many empty levels that are spread over fewer than ten atoms.", "notes_on_the_results": {"known_limit": "Against 12 measured cases on GaN and SiC, ten of this method's conduction edges were within about 0.8 eV, as often high as low. MgO's was about 3 eV too low, and that of an oxide of Al and Ti 1.5 eV too high. So a change in the barrier for electrons between insulators was no better than predicting none. "}, "run_times": ["r²SCAN and HSE06 on the channel's crystal (4 atoms): 11 s on 16 vCPUs (Intel Xeon).", "melt, quench and vibrations of the glass with PET-MAD, 6 runs (114 atoms): 1,701 to 1,749 s each on 4 vCPUs (AMD EPYC).", "r²SCAN relaxation of the glass in the DFT code, 6 runs (114 atoms): 88 to 669 s each on 16 vCPUs (AMD EPYC).", "levels of the glass in the DFT code, once with HSE06 and twice with dielectric-dependent PBE0, 6 runs (114 atoms): 209 to 320 s each on 16 vCPUs (AMD EPYC).", "melt and quench of the insulator on the channel with PET-MAD, 10 runs (291 atoms): 603 to 2,010 s each on 16 vCPUs (AMD EPYC, Intel Xeon).", "r²SCAN relaxation of the stack in the DFT code, 10 runs (381 atoms): 273 to 712 s each on 16 vCPUs (AMD EPYC)."]}